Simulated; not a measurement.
{"formula": "MgAu3Sn", "space_group": "Pmmn", "property": "relaxed structure and formation energy", "method": {"name": "r²SCAN", "program": "dft", "known_error": "On alloys and other crystals with few anions or none in our tests, it missed measured formation enthalpies by 0.05 eV per atom and volumes by 1.5% on average. Its competing phases and elements may have used any of our builds. Put on one zero, their energies agreed within 0.13 meV per atom in nine of ten, but about one magnetic run in fifty ended in another state."}, "notes": ["A learned potential took the relaxation's first steps, and DFT finished it. No distortion of lower symmetry was looked for, except any that an order of spins or orbitals brings, so the crystal may be unstable against one.", "The values with spin–orbit coupling rest on a further run, with no atom moved. All the others leave it out.", "The hull is built from a list of measured and predicted phases of these elements, in the same method. Most of those were relaxed by a learned potential and then loosely by DFT, which in a few left the potential's cell as it was.", "In our tests the cohesive energies of 22 transition metals missed by 0.4 eV per atom on average, and a compound carries its elements' errors in proportion.", "The states at the Fermi level are averaged over about 0.1 eV.", "A label such as Au1 counts that element's sites, in the structure's order.", "The formation energy is relative to hcp Mg, fcc Au and grey Sn.", "Our list of phases has no other structure of this formula, so none was compared.", "r²SCAN puts grey tin, the reference for Sn, about 0.1 eV per atom too far below white tin, the metal (against the real difference in Mehl et al., arXiv:2010.07168). So a metal's formation energy can be about 0.1 eV too high for each Sn atom, as our fit to measured intermetallics also finds, with a wide scatter. That changes its energy above the hull only where elemental Sn is a competing phase."], "structure": {"origin_choice": 2, "cell": {"a": 4.342, "b": 5.711, "c": 8.056}, "sites": [["Mg", "2a", 0.25, 0.25, 0.0598], ["Au", "2b", 0.25, 0.75, 0.1417], ["Au", "4e", 0.25, 0.5099, 0.7399], ["Sn", "2a", 0.25, 0.25, 0.4375]], "relaxed_in": "r²SCAN", "before_relaxation": {"source": "a calculated one from the Alexandria database", "space_group": "Pmmn", "origin_choice": 2, "cell": {"a": 4.318, "b": 5.745, "c": 8.337}, "sites": [["Mg", "2a", 0.25, 0.25, 0.0643], ["Au", "2b", 0.25, 0.75, 0.1357], ["Au", "4e", 0.25, 0.5094, 0.7414], ["Sn", "2a", 0.25, 0.25, 0.4414]]}}, "values": {"formation_energy_eV_per_atom": -0.28, "energy_above_hull_meV_per_atom": 67, "cohesive_energy_eV_per_atom": 3.33, "band_gap_eV": 0.0, "states_at_fermi_level_per_eV_per_atom": 0.31, "unenhanced_sommerfeld_coefficient_mJ_per_K2_per_mol_of_atoms": 0.73, "density_g_per_cm3": 12.2, "volume_Å3_per_atom": 19.97, "magnetic_order": "none", "formation_energy_with_spin_orbit_eV_per_atom": -0.286, "band_gap_with_spin_orbit_eV": 0.0, "states_at_fermi_level_with_spin_orbit_per_eV_per_atom": 0.31, "dimensions_of_bonding": 3, "is_polar": false, "nearest_neighbours_Å": {"Mg–Au": 2.71, "Au–Au": 2.74, "Au–Sn": 2.85}, "neighbours": {"Mg": "10 Au at 2.71 to 3.03 Å and 1 Sn at 3.04 Å", "Au1": "4 Mg (2 at 2.71 and 2 at 2.93 Å) and 4 Au at 2.80 Å", "Au2": "4 Au (1 at 2.74, 2 at 2.80 and 1 at 2.97 Å), 3 Sn (1 at 2.85 and 2 at 2.94 Å) and 3 Mg (1 at 2.97 and 2 at 3.03 Å)", "Sn": "6 Au (2 at 2.85 and 4 at 2.94 Å) and 1 Mg at 3.04 Å"}, "shortest_distances_of_other_pairs_Å": {"Mg–Mg": 3.71, "Sn–Sn": 3.73}, "lowest_mixture_of_other_formulas": [{"formula": "MgAu3", "space_group": "Cmcm", "share_of_atoms": 0.533, "formation_energy_eV_per_atom": -0.408, "structure_is_from": "the Materials Project"}, {"formula": "AuSn", "space_group": "P6_3/mmc", "share_of_atoms": 0.267, "formation_energy_eV_per_atom": -0.13, "structure_is_from": "the Materials Project"}, {"formula": "MgAuSn", "space_group": "F-43m", "share_of_atoms": 0.2, "formation_energy_eV_per_atom": -0.473, "structure_is_from": "the Materials Project"}], "energy_above_that_mixture_meV_per_atom": 67}, "notes_on_the_results": {"notes": ["No lower state came from starting with parallel or opposed spins."]}, "run_times": {"relaxation_and_ground_state": ["The learned potential PET-MAD, first guess at the structure, which DFT may not use (10 atoms): 14 s on 4 vCPUs (AMD EPYC).", "r²SCAN single point, 10 runs (10 atoms): from 10 s (48 k-points, spin-polarised) to 31 s (144 k-points, spin-polarised, light settings) on 4 vCPUs (Intel Xeon), summing to 3.0 min.", "r²SCAN single point, 4 runs (20 atoms, spin-polarised, light settings): from 18 s (72 k-points) to 28 s (96 k-points) on 16 vCPUs, summing to 94 s.", "r²SCAN relaxation, 2 runs (10 atoms): 13 s (210 k-points, 6 steps) and 15 s (450 k-points, 5 steps) on 16 vCPUs (Intel Xeon).", "r²SCAN single point with band energies (10 atoms, 224 k-points, bands at 212 k-points): 14 s on 16 vCPUs (Intel Xeon).", "r²SCAN single point with density of states (10 atoms, 108 k-points, 864-point k-mesh for the density of states): 12 s on 16 vCPUs (Intel Xeon).", "r²SCAN+SOC single point with density of states (10 atoms, 108 k-points, 864-point k-mesh for the density of states): 20 s on 16 vCPUs (AMD EPYC).", "Together these used 58 vCPU-minutes."]}}